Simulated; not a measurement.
{"formula": "Y2SiO5", "space_group": "Pnma", "property": "electric field gradients and quadrupole couplings", "method": {"name": "r²SCAN", "program": "dft", "known_error": "In our tests on 74 crystals, 83 quadrupole couplings of various elements lay typically 10% from the measured ones, and within 25% four times in five, though small ones can be far off."}, "notes": ["The gradients are for atoms at rest. Vzz is the tensor's principal value of largest size. A coupling is the size of eQVzz/h, for the isotope's tabulated quadrupole moment Q (Stone, IAEA, INDC(NDS)-0833, 2021). A site's number counts its element's sites in the structure's order.", "The remaining notes are on the crystal's structure and ground state.", "The gap in r²SCAN is typically 20 to 30% too narrow, by our tests."], "caution": "Some of these results are doubtful; see the notes after them.", "structure": {"cell": {"a": 10.12, "b": 3.651, "c": 10.704}, "sites": [["Y", "4c", 0.0999, 0.25, 0.214], ["Y", "4c", 0.1395, 0.25, 0.5527], ["Si", "4c", 0.1827, 0.25, 0.8719], ["O", "4c", 0.0249, 0.25, 0.8436], ["O", "4c", 0.2228, 0.25, 0.0247], ["O", "4c", 0.2662, 0.25, 0.7342], ["O", "4c", 0.2772, 0.25, 0.3744], ["O", "4c", 0.4902, 0.25, 0.1055]], "relaxed_in": "r²SCAN", "starting_structure": "a calculated one from the Alexandria database"}, "values": {"sites": {"Y1": {"Vzz_1e21_V_per_m2": 6.27, "asymmetry": 0.66}, "Y2": {"Vzz_1e21_V_per_m2": 5.88, "asymmetry": 0.03}, "Si": {"Vzz_1e21_V_per_m2": 4.37, "asymmetry": 0.39}, "O1": {"Vzz_1e21_V_per_m2": 4.5, "asymmetry": 0.09, "Vzz_axis": "towards a neighbouring Si", "isotope": "17O", "quadrupole_coupling_size_MHz": 2.79, "highest_NQR_line_MHz": 0.834}, "O2": {"Vzz_1e21_V_per_m2": 5.58, "asymmetry": 0.99, "isotope": "17O", "quadrupole_coupling_size_MHz": 3.45, "highest_NQR_line_MHz": 0.915}, "O3": {"Vzz_1e21_V_per_m2": -5.38, "asymmetry": 0.88, "Vzz_axis": "along b", "isotope": "17O", "quadrupole_coupling_size_MHz": 3.33, "highest_NQR_line_MHz": 0.897}, "O4": {"Vzz_1e21_V_per_m2": 7.51, "asymmetry": 0.94, "Vzz_axis": "along b", "isotope": "17O", "quadrupole_coupling_size_MHz": 4.65, "highest_NQR_line_MHz": 1.24}, "O5": {"Vzz_1e21_V_per_m2": 1.26, "asymmetry": 0.15, "Vzz_axis": "along b", "isotope": "17O", "quadrupole_coupling_size_MHz": 0.778, "highest_NQR_line_MHz": 0.232}}}, "ground_state": {"method": "r²SCAN", "program": "dft", "energy_above_hull_meV_per_atom": 80, "magnetic_order": "none"}, "notes_on_the_results": {"notes": ["By Löwdin's projections, O2's p orbital along the axis of Vzz holds 1.62 electrons, and the two across it 1.74 each on average; O3's p orbital along the axis of Vzz holds 1.76 electrons, and the two across it 1.67 each on average; O4's p orbital along the axis of Vzz holds 1.58 electrons, and the two across it 1.76 each on average. These counts move charge from anions to cations, so they compare only between sites with like neighbours, and to about 0.03 electron. In our tests an imbalance of under 0.2 electron followed the gradient poorly.", "Where the asymmetry is near 1, Vzz's sign and axis say little.", "The remaining notes are on the crystal's structure and ground state.", "The crystal lies 80 meV per atom above another structure of this formula, a measured one (COD 1542007) in space group C2/c."]}, "run_times": {"this_property": ["r²SCAN single point with electric field gradients (32 atoms, 96 k-points): 9 s on 16 vCPUs (AMD EPYC).", "r²SCAN single point (32 atoms, 96 k-points): 14 s on 16 vCPUs (AMD EPYC).", "Together these used 6.1 vCPU-minutes."]}}